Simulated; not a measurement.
{"formula": "ZrTaFeRu", "space_group": "P4mm", "property": "optical response and colour of a metal", "method": {"name": "r²SCAN", "program": "dft", "known_error": "In our tests on 21 metals, its reflectance near 633 nm missed the measured one by 4 percentage points in the median, but by 19 to 28 in copper, TiN and AuAl₂, and in an earlier test by 38 in VN."}, "notes": ["The spectrum is that of independent particles, without local fields or spin–orbit coupling. The free electrons' damping isn't calculated, but taken as 0.1 eV. The transitions between bands are smeared by 0.1 eV, and their lifetimes, which would smooth peaks and dips, are left out.", "A reflectance is a flat surface's at normal incidence, and the colour is that of its mirror reflection in daylight. They and ε are means over polarisations. The film is free-standing and has that mean ε, and the sunlight is AM1.5G. The sphere is far smaller than the wavelength, and a value for a range is a mean over photon energy.", "These are the figures of the magnetic order that is given, and can change much with that order. The plasma energy and colour can be far off if the moments are false.", "The lowest plasmon is taken as the first energy at which ε₁ rises through zero with an ε₂ under 2, or under 5 if that zero is sharp. The strongest peak of energy loss can lie far higher. Over 8 eV ε₁ often grazes zero, so the plasmon can be many eV wide, and another zero could have counted. Its energy hasn't been tested against measurement.", "The remaining notes are on the crystal's structure and ground state.", "r²SCAN puts the magnetic metals Cr, Fe and Co too low in energy beside many of their compounds, so one that has been made can seem unstable, most of all where that element is among its competing phases.", "r²SCAN can give a metal moments that are too large, or that the real one lacks, and can choose the wrong order."], "values": {"unscreened_plasma_energy_of_free_electrons_eV": 4.21, "polarisation_of_plasmon_and_onset": "none, as they are those of the mean ε", "lowest_plasmon_eV": 20.63, "interband_onset_eV": null, "reflectance_percent": {"450 nm": 52, "550 nm": 54, "633 nm": 53, "650 nm": 53}, "permittivity_at_633_nm": {"ε1": 7.7, "ε2": 25}, "interband_ε2": {"0.5 eV": 58, "0.75 eV": 31, "1 eV": 29, "1.25 eV": 27, "1.5 eV": 28, "2 eV": 25, "3 eV": 21, "5 eV": 15}, "colour_CIELAB": {"L*": 78, "a*": 0, "b*": 2, "C*": 2}, "sunlight_absorbed_by_an_opaque_piece_percent": 43, "daylight_through_a_10_nm_film_percent": 18, "width_of_hyperbolic_range_eV": 0.0, "absorption_of_a_small_sphere_in_water_um2_per_um3": {"400 to 700 nm": 10, "700 to 1350 nm": 4.6}, "mean_interband_ε2_from_800_to_2500_nm": 31}, "structure": {"cell": {"a": 3.149, "c": 6.43}, "sites": [["Zr", "1a", 0, 0, 0], ["Ta", "1a", 0, 0, 0.4854], ["Fe", "1b", 0.5, 0.5, 0.2618], ["Ru", "1b", 0.5, 0.5, 0.7294]], "relaxed_in": "r²SCAN", "starting_structure": "a calculated one from the Alexandria database"}, "ground_state": {"method": "r²SCAN", "program": "dft", "energy_above_hull_meV_per_atom": 87, "magnetic_order": "ferromagnetic"}, "notes_on_the_results": {"notes": ["The mean ε₁ first rises through zero at 0.94 eV, but with an ε₂ of 31 that is too damped to count as a plasmon. The lowest zero that is sharp, or has little loss, is the plasmon at 20.63 eV.", "The mean ε₂ of the transitions between bands is already over 1 at 0.3 eV, the lowest energy that is looked at, so no onset is given. A clear window, in which it stays under 1 just above the plasmon, is looked for only where the plasmon lies under 5 eV.", "The absorption of a small sphere of it in water has no strong, clear peak between 0.5 and 5 eV, but rises to 35 μm² per μm³ by 5 eV. The sphere's plasmon needs ε₁ near −3.5 and a small ε₂.", "From 3.87 eV to 4.09 eV, ε₁ is negative for one polarisation and positive for another. But to count as hyperbolic it has to be larger in size than ε₂ in both, and no such range is 0.05 eV wide. Within that stretch it comes nearest at 4.00 eV, where ε is −1.2 + 19i across c and 0.54 + 18i along c."]}, "run_times": {"this_property": ["r²SCAN single point with independent-particle optics (4 atoms, 3,600 k-points, 1,800-point k-mesh for the optics, 70 bands, k·p interpolation between the k-points, spin-polarised): 99 s on 4 vCPUs (AMD EPYC)."]}}